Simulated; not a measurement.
{"molecule": "Hhfac", "what": "The cross section and rate for the ionisation of hexafluoroacetylacetone (enol) by electrons, with its polarisability, in the gas", "formula": "C5H2F6O2", "smiles": "FC(F)(F)/C(O)=C/C(C(F)(F)F)=O", "about": "Each species is calculated as one molecule in vacuum, in its lowest form found. Molecules are chosen to fill series, and some have never been made.", "series": ["The ions of β-diketones and their imines, in the gas"], "method": {"structure": "The lowest form found of the neutral, a singlet, from starts that the learned potential OrbMol-v2 proposed. It was relaxed in ωB97X-D3(BJ), in PySCF.", "cross_section": "The binary-encounter-Bethe (BEB) model of Kim and Rudd (Phys. Rev. A 50, 3954), a formula with no fitted constant, on the binding and kinetic energies of Hartree–Fock orbitals from PySCF 2.15.1. Those are in def2-TZVP. The level with the largest share (99%) of the orbital that ωB97X-D3(BJ)'s ion lacks is moved to ωB97M-V's vertical ionisation energy, as is any that lies above that, and the others keep Hartree–Fock's energies, which are often too deep. The rates depend strongly on those levels, so they're rougher than the peak. It's the total over all the ions that a collision gives, but leaves out excitation followed by autoionisation. Orbitals of like energies are listed together.", "on_G₀W₀'s_levels": "The same sum, on ωB97X-D3(BJ)'s orbitals in that basis, with their binding energies from PySCF's G₀W₀ (density-fitted, by analytic continuation), and with no level moved. Each estimates a band of the photoelectron spectrum, without spin–orbit coupling, though beyond about 20 eV a real band often breaks up into satellites. Levels that DFT puts deeper than 40 eV only keep DFT's energies, and are marked so. A level's make-up is Löwdin's, in the free atoms' orbitals.", "dipole_and_polarisability": "ωB97M-V without its VV10 term, in PySCF, with all electrons in x2c-TZVPPall and diffuse functions. The polarisability is the electronic part alone, from the dipole in small static fields."}, "checks_against_measurements": ["On 13 measured peak cross sections of main-group molecules (etchants, CO2 and halides of Si, Ga, Ge and Sn), BEB on Hartree–Fock's levels is off by a mean of 1.54 Å² (20.6%), and it misses the limits that were set beforehand (20% in values, 50% in their differences, and 85% of those with the right sign). Its mean signed error is -9.8%, and its largest is 3.71 Å². Its differences between related molecules are 38% off, and 10 of the 11 that are clearly not zero have the right sign. On those 13, BEB on G₀W₀'s levels is off by 22.7%, and misses the limits too. On 7 more (alcohols, oxides of nitrogen and C2H2), which are too few to judge, the two are off by 12.5% and 20.6%, or 16.1% and 19.5% with a rough value for SiMe4.", "The rates, and the cross sections away from the peak, aren't checked.", "On 240 measured photoelectron bands up to 20 eV, of 50 small closed-shell molecules with no metal (matched in order), G₀W₀ is off by a mean of 0.24 eV (1.6%) and at most 1.0 eV, which passes the limit of 3% that was set beforehand. On 58 measured first bands of closed shells, many with heavy atoms, G₀W₀ is off by a mean of 0.15 eV (1.3%) and at most 0.5 eV, which passes the limit of 3% that was set beforehand. Radicals' aren't checked.", "On 16 measured polarisabilities (of hydrides, halides, three metallocenes and OsO4), ωB97M-V is off by a mean of 0.31 Å³ (3.6%), which passes the limit of 6% that was set beforehand, as do its trends. Its mean signed error is -2.2%, and its largest is 0.93 Å³. Its differences between related molecules are 11% off, and 23 of the 23 that are clearly not zero have the right sign."], "vertical_ionisation_energy_eV": {"ωB97M-V": 10.6, "PBE0-D3(BJ)": 10.58, "r²SCAN-D4": 10.47, "B2GP-PLYP-D3(BJ)": 10.75}, "Hartree–Fock_orbitals_[binding_eV,kinetic_eV,electrons]": [[11.2, 40.7, 2, "moved to the ionisation energy"], [13.3, 67.5, 2], [16.0, 53.1, 2], [16.3, 59.4, 2], [17.1, 64.7, 2], [17.5, 53.7, 2], [17.6, 72.7, 2], [18.5, 91.6, 6], [18.9, 89.7, 6], [19.2, 71.3, 2], [20.1, 76.8, 10], [21.6, 64.8, 2], [22.2, 62.0, 2], [23.2, 74.4, 8], [24.5, 60.4, 2], [25.3, 68.6, 2], [27.6, 67.0, 2], [28.9, 62.9, 2], [30.9, 50.0, 2], [39.4, 73.4, 2], [40.4, 68.0, 2], [45.2, 105.0, 8], [47.8, 91.1, 4], [309.2, 435.9, 6], [314.1, 436.5, 4], [561.3, 794.4, 4], [717.4, 1013.4, 12]], "BEB_cross_section_Å²": {"12 eV": 0.141, "15 eV": 0.509, "20 eV": 1.65, "30 eV": 5.91, "50 eV": 11.3, "70 eV": 13.7, "100 eV": 14.9, "200 eV": 13.8, "500 eV": 9.1, "1000 eV": 5.8}, "its_peak": {"eV": 114, "Å²": 15.0}, "BEB_rate_coefficient_for_Maxwellian_electrons_m³_per_s": {"kT = 2 eV": {"value": 8.5e-17, "with_the_methods'_highest_and_lowest_ionisation_energies": [7.8e-17, 9e-17]}, "kT = 3 eV": {"value": 8.5e-16, "with_the_methods'_highest_and_lowest_ionisation_energies": [8.1e-16, 8.8e-16]}, "kT = 5 eV": {"value": 7.6e-15, "with_the_methods'_highest_and_lowest_ionisation_energies": [7.5e-15, 7.8e-15]}, "kT = 10 eV": {"value": 5.8e-14, "with_the_methods'_highest_and_lowest_ionisation_energies": [5.8e-14, 5.9e-14]}}, "on_G₀W₀'s_levels": {"G₀W₀_levels_[binding_eV,kinetic_eV,electrons,make-up]": [[10.7, 46.1, 2, "59% C 2p, 37% O 2p"], [11.6, 69.9, 2, "66% O 2p"], [14.6, 65.6, 4, "46% O 2p, 24% F 2p"], [15.4, 70.0, 2, "43% F 2p, 23% C 2p"], [15.5, 78.1, 2, "54% F 2p, 26% O 2p"], [15.8, 81.7, 2, "72% F 2p"], [15.8, 96.3, 4, "100% F 2p"], [16.4, 87.8, 6, "88% F 2p"], [16.5, 67.9, 2, "52% F 2p, 24% C 2p"], [17.4, 69.0, 2, "41% O 2p, 32% F 2p"], [17.4, 81.1, 8, "88% F 2p"], [18.0, 50.0, 2, "29% C 2p, 26% O 2p"], [19.0, 61.8, 2, "41% C 2p, 34% F 2p"], [20.0, 61.9, 2, "33% F 2p, 29% O 2p"], [20.9, 74.8, 8, "69% F 2p"], [22.0, 62.4, 2, "39% F 2p, 30% C 2p"], [22.7, 72.1, 2, "47% F 2p"], [24.4, 67.8, 2, "31% F 2p, 25% C 2p"], [25.3, 62.9, 2, "31% C 2p, 27% C 2s"], [26.6, 51.1, 2, "50% C 2s, 27% C 2p"], [33.4, 74.3, 2, "58% O 2s"], [34.5, 68.4, 2, "56% O 2s"], [38.7, 105.3, 8, "81% F 2s"], [40.2, 89.3, 4, "68% F 2s, 21% C 2s", "DFT's"], [282.7, 435.4, 6, "99% C 1s", "DFT's"], [287.3, 435.9, 4, "100% C 1s", "DFT's"], [524.7, 793.8, 4, "100% O 1s", "DFT's"], [675.4, 1012.8, 12, "100% F 1s", "DFT's"]], "BEB_cross_section_Å²": {"12 eV": 0.134, "15 eV": 0.602, "20 eV": 2.76, "30 eV": 8.14, "50 eV": 14.3, "70 eV": 16.8, "100 eV": 17.9, "200 eV": 16.2, "500 eV": 10.6, "1000 eV": 6.7}, "its_peak": {"eV": 108, "Å²": 18.0}, "BEB_rate_coefficient_for_Maxwellian_electrons_m³_per_s": {"kT = 2 eV": 1.1e-16, "kT = 3 eV": 1.2e-15, "kT = 5 eV": 1.1e-14, "kT = 10 eV": 7.9e-14}, "agreement": "Its first level, at 10.74 eV, is 1% above ωB97M-V's vertical ionisation energy. Its peak is 20% above that on Hartree–Fock's levels, and its rate at kT = 3 eV is 41% above theirs."}, "in_ωB97M-V": {"dipole_moment_D": 0.64, "mean_polarisability_Å³": 11.4}, "atoms_in_ωB97X-D3(BJ)_Å": "F 0.000 0.000 0.000; C -0.174 1.254 0.440; F -0.807 1.949 -0.515; F -0.961 1.214 1.523; C 1.162 1.914 0.780; O 1.008 3.141 1.234; C 2.353 1.277 0.618; C 3.563 1.993 0.964; C 4.900 1.233 0.767; F 5.025 0.857 -0.519; F 5.947 1.979 1.099; F 4.904 0.120 1.523; O 3.589 3.140 1.396; H 1.917 3.496 1.426; H 2.392 0.258 0.238", "run_times": ["ωB97X-D3(BJ) relaxations of a neutral species, with its vibrations, and its single points in four functionals and with spin–orbit coupling, and its ions at that structure, its Hartree–Fock orbitals and its dipole in small fields, in PySCF (15 atoms): 860 s on 16 vCPUs (AMD EPYC).", "ωB97X-D3(BJ) single points of a neutral and its cation, with the neutral's Hartree–Fock orbitals and G0W0 levels, in PySCF (15 atoms): 192 s on 16 vCPUs (Intel Xeon)."]}